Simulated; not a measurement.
{"formula": "La2W2O9", "space_group": "P-1", "property": "shifts of the vibrations at Γ with pressure", "method": {"name": "harmonic modes at Γ, from force constants by perturbation theory in r²SCAN, in cells with 2% less and more volume, with the shape and atoms relaxed", "program": "The DFT code, with our own scripts for the modes and their slopes", "known_error": "In our tests on 14 insulators without moments, half of 62 measured slopes, all under 10 cm⁻¹ per GPa, were met within 0.4, and nine in ten within 1.1."}, "notes": ["A Grüneisen parameter is −d ln ν/d ln V, and a slope is that times the frequency over the bulk modulus, both at zero pressure and 0 K.", "In our tests, two codes' Grüneisen parameters differed by up to 0.15 for lines above 170 cm⁻¹, and mostly by up to 0.4 for those from 90 to 150, and none under 90 was compared. For a line near 90 cm⁻¹ that pressure softens fast, they were −5.9 and −4.4.", "Polar modes are taken at their transverse frequencies.", "The cell's angles change too, so the axes' changes needn't add up to the volume's.", "The values leave out spin–orbit coupling.", "The remaining notes are on the crystal's structure and ground state.", "In a wide-gap oxide of Ti, V, Nb, Ta, Mo or W, the gap in r²SCAN is typically 0 to 15% below the measured edge of absorption, by our tests."], "structure": {"cell": {"a": 7.048, "b": 7.292, "c": 7.304, "alpha": 70.42, "beta": 83.41, "gamma": 84.98}, "sites": [["La", "2i", 0.124, 0.4123, 0.2708], ["La", "2i", 0.3427, 0.8486, 0.742], ["W", "2i", 0.2219, 0.9385, 0.2711], ["W", "2i", 0.3435, 0.3543, 0.7971], ["O", "2i", 0.0091, 0.0955, 0.2288], ["O", "2i", 0.1581, 0.7459, 0.4909], ["O", "2i", 0.1545, 0.354, 0.65], ["O", "2i", 0.1818, 0.5282, 0.9038], ["O", "2i", 0.2275, 0.8181, 0.0887], ["O", "2i", 0.3127, 0.0899, 0.4166], ["O", "2i", 0.3564, 0.1973, 0.0544], ["O", "2i", 0.4786, 0.4649, 0.292], ["O", "2i", 0.4873, 0.1542, 0.7233]], "relaxed_in": "r²SCAN", "starting_structure": "a measured one from the Crystallography Open Database"}, "values": {"highest_mode_slope_cm-1_per_GPa": 3.7, "highest_mode_gruneisen_parameter": 0.4, "least_gruneisen_parameter_of_modes_from_50_cm-1": null, "modes": [{"frequency_cm-1": 64, "symmetry": "Ag", "allowed_in": "Raman", "gruneisen_parameter": null, "slope_cm-1_per_GPa": null, "kinetic_energy_and_motion": "La 55%, W 35%"}, {"frequency_cm-1": 72, "symmetry": "Ag", "allowed_in": "Raman", "gruneisen_parameter": null, "slope_cm-1_per_GPa": null, "kinetic_energy_and_motion": "La 42%, W 36%, O 22%"}, {"frequency_cm-1": 79, "symmetry": "Au", "allowed_in": "infrared", "gruneisen_parameter": null, "slope_cm-1_per_GPa": null, "kinetic_energy_and_motion": "La 80%"}, {"frequency_cm-1": 82, "symmetry": "Ag", "allowed_in": "Raman", "gruneisen_parameter": 0.1, "slope_cm-1_per_GPa": 0.1, "kinetic_energy_and_motion": "La 54%, W 33%"}, {"frequency_cm-1": 88, "symmetry": "Au", "allowed_in": "infrared", "gruneisen_parameter": null, "slope_cm-1_per_GPa": null, "kinetic_energy_and_motion": "La 75%"}, {"frequency_cm-1": 92, "symmetry": "Ag", "allowed_in": "Raman", "gruneisen_parameter": 1.9, "slope_cm-1_per_GPa": 1.8, "kinetic_energy_and_motion": "La 42%, W 36%, O 23%"}, {"frequency_cm-1": 93, "symmetry": "Ag", "allowed_in": "Raman", "gruneisen_parameter": 0.7, "slope_cm-1_per_GPa": 0.6, "kinetic_energy_and_motion": "W 43%, La 40%, O 18%"}, {"frequency_cm-1": 103, "symmetry": "Ag", "allowed_in": "Raman", "gruneisen_parameter": 0.2, "slope_cm-1_per_GPa": 0.2, "kinetic_energy_and_motion": "La 53%, W 37%"}, {"frequency_cm-1": 112, "symmetry": "Au", "allowed_in": "infrared", "gruneisen_parameter": 0.5, "slope_cm-1_per_GPa": 0.6, "kinetic_energy_and_motion": "W 39%, La 39%, O 21%"}, {"frequency_cm-1": 113, "symmetry": "Ag", "allowed_in": "Raman", "gruneisen_parameter": null, "slope_cm-1_per_GPa": null, "kinetic_energy_and_motion": "La 44%, O 44%"}, {"frequency_cm-1": 115, "symmetry": "Ag", "allowed_in": "Raman", "gruneisen_parameter": 1.3, "slope_cm-1_per_GPa": 1.5, "kinetic_energy_and_motion": "La 46%, W 42%"}, {"frequency_cm-1": 121, "symmetry": "Au", "allowed_in": "infrared", "gruneisen_parameter": 0.2, "slope_cm-1_per_GPa": 0.3, "kinetic_energy_and_motion": "La 45%, W 33%, O 22%"}, {"frequency_cm-1": 123, "symmetry": "Au", "allowed_in": "infrared", "gruneisen_parameter": 0.7, "slope_cm-1_per_GPa": 0.9, "kinetic_energy_and_motion": "La 47%, W 31%, O 22%"}, {"frequency_cm-1": 125, "symmetry": "Ag", "allowed_in": "Raman", "gruneisen_parameter": 1.9, "slope_cm-1_per_GPa": 2.4, "kinetic_energy_and_motion": "La 56%, W 27%, O 18%"}, {"frequency_cm-1": 138, "symmetry": "Au", "allowed_in": "infrared", "gruneisen_parameter": 2.4, "slope_cm-1_per_GPa": 3.4, "kinetic_energy_and_motion": "La 47%, W 35%, O 19%"}, {"frequency_cm-1": 144, "symmetry": "Au", "allowed_in": "infrared", "gruneisen_parameter": 0.8, "slope_cm-1_per_GPa": 1.1, "kinetic_energy_and_motion": "La 41%, O 34%, W 25%"}, {"frequency_cm-1": 151, "symmetry": "Ag", "allowed_in": "Raman", "gruneisen_parameter": 1.3, "slope_cm-1_per_GPa": 2.0, "kinetic_energy_and_motion": "O 46%, W 33%, La 21%"}, {"frequency_cm-1": 153, "symmetry": "Ag", "allowed_in": "Raman", "gruneisen_parameter": 1.0, "slope_cm-1_per_GPa": 1.5, "kinetic_energy_and_motion": "W 49%, La 28%, O 23%"}, {"frequency_cm-1": 158, "symmetry": "Au", "allowed_in": "infrared", "gruneisen_parameter": 1.6, "slope_cm-1_per_GPa": 2.6, "kinetic_energy_and_motion": "La 49%, W 34%, O 17%"}, {"frequency_cm-1": 162, "symmetry": "Ag", "allowed_in": "Raman", "gruneisen_parameter": null, "slope_cm-1_per_GPa": null, "kinetic_energy_and_motion": "O 45%, La 37%, W 18%"}, {"frequency_cm-1": 171, "symmetry": "Au", "allowed_in": "infrared", "gruneisen_parameter": 1.11, "slope_cm-1_per_GPa": 1.9, "kinetic_energy_and_motion": "O 37%, La 35%, W 28%"}, {"frequency_cm-1": 179, "symmetry": "Ag", "allowed_in": "Raman", "gruneisen_parameter": 1.05, "slope_cm-1_per_GPa": 1.9, "kinetic_energy_and_motion": "O 52%, La 24%, W 24%"}, {"frequency_cm-1": 183, "symmetry": "Au", "allowed_in": "infrared", "gruneisen_parameter": 1.67, "slope_cm-1_per_GPa": 3.1, "kinetic_energy_and_motion": "O 70%, W 20%"}, {"frequency_cm-1": 192, "symmetry": "Ag", "allowed_in": "Raman", "gruneisen_parameter": 1.04, "slope_cm-1_per_GPa": 2.0, "kinetic_energy_and_motion": "O 71%"}, {"frequency_cm-1": 196, "symmetry": "Ag", "allowed_in": "Raman", "gruneisen_parameter": 3.47, "slope_cm-1_per_GPa": 7.0, "kinetic_energy_and_motion": "O 63%, W 19%, La 18%"}, {"frequency_cm-1": 201, "symmetry": "Au", "allowed_in": "infrared", "gruneisen_parameter": null, "slope_cm-1_per_GPa": null, "kinetic_energy_and_motion": "O 78%, W 16%"}, {"frequency_cm-1": 207, "symmetry": "Ag", "allowed_in": "Raman", "gruneisen_parameter": 0.49, "slope_cm-1_per_GPa": 1.1, "kinetic_energy_and_motion": "O 78%"}, {"frequency_cm-1": 208, "symmetry": "Au", "allowed_in": "infrared", "gruneisen_parameter": 1.23, "slope_cm-1_per_GPa": 2.6, "kinetic_energy_and_motion": "O 96%"}, {"frequency_cm-1": 229, "symmetry": "Au", "allowed_in": "infrared", "gruneisen_parameter": 1.02, "slope_cm-1_per_GPa": 2.4, "kinetic_energy_and_motion": "O 89%"}, {"frequency_cm-1": 230, "symmetry": "Ag", "allowed_in": "Raman", "gruneisen_parameter": 1.58, "slope_cm-1_per_GPa": 3.7, "kinetic_energy_and_motion": "O 91%"}, {"frequency_cm-1": 250, "symmetry": "Au", "allowed_in": "infrared", "gruneisen_parameter": 1.01, "slope_cm-1_per_GPa": 2.6, "kinetic_energy_and_motion": "O 79%, W 18%"}, {"frequency_cm-1": 267, "symmetry": "Au", "allowed_in": "infrared", "gruneisen_parameter": 1.25, "slope_cm-1_per_GPa": 3.4, "kinetic_energy_and_motion": "O 88%"}, {"frequency_cm-1": 270, "symmetry": "Au", "allowed_in": "infrared", "gruneisen_parameter": 0.83, "slope_cm-1_per_GPa": 2.3, "kinetic_energy_and_motion": "O 89%"}, {"frequency_cm-1": 278, "symmetry": "Ag", "allowed_in": "Raman", "gruneisen_parameter": 1.02, "slope_cm-1_per_GPa": 2.9, "kinetic_energy_and_motion": "O 91%"}, {"frequency_cm-1": 284, "symmetry": "Au", "allowed_in": "infrared", "gruneisen_parameter": 0.53, "slope_cm-1_per_GPa": 1.6, "kinetic_energy_and_motion": "O 82%"}, {"frequency_cm-1": 286, "symmetry": "Ag", "allowed_in": "Raman", "gruneisen_parameter": 1.46, "slope_cm-1_per_GPa": 4.3, "kinetic_energy_and_motion": "O 96%"}, {"frequency_cm-1": 297, "symmetry": "Ag", "allowed_in": "Raman", "gruneisen_parameter": 0.75, "slope_cm-1_per_GPa": 2.3, "kinetic_energy_and_motion": "O 95%"}, {"frequency_cm-1": 311, "symmetry": "Au", "allowed_in": "infrared", "gruneisen_parameter": 0.94, "slope_cm-1_per_GPa": 3.0, "kinetic_energy_and_motion": "O 95%"}, {"frequency_cm-1": 328, "symmetry": "Ag", "allowed_in": "Raman", "gruneisen_parameter": 0.28, "slope_cm-1_per_GPa": 0.9, "kinetic_energy_and_motion": "O 92%"}, {"frequency_cm-1": 329, "symmetry": "Au", "allowed_in": "infrared", "gruneisen_parameter": 0.2, "slope_cm-1_per_GPa": 0.7, "kinetic_energy_and_motion": "O 85%"}, {"frequency_cm-1": 335, "symmetry": "Ag", "allowed_in": "Raman", "gruneisen_parameter": 0.55, "slope_cm-1_per_GPa": 1.9, "kinetic_energy_and_motion": "O 85%"}, {"frequency_cm-1": 339, "symmetry": "Au", "allowed_in": "infrared", "gruneisen_parameter": 0.46, "slope_cm-1_per_GPa": 1.6, "kinetic_energy_and_motion": "O 95%"}, {"frequency_cm-1": 351, "symmetry": "Au", "allowed_in": "infrared", "gruneisen_parameter": 0.3, "slope_cm-1_per_GPa": 1.1, "kinetic_energy_and_motion": "O 84%, W 15%"}, {"frequency_cm-1": 360, "symmetry": "Ag", "allowed_in": "Raman", "gruneisen_parameter": -0.17, "slope_cm-1_per_GPa": -0.6, "kinetic_energy_and_motion": "O 91%"}, {"frequency_cm-1": 362, "symmetry": "Ag", "allowed_in": "Raman", "gruneisen_parameter": 0.64, "slope_cm-1_per_GPa": 2.4, "kinetic_energy_and_motion": "O 88%"}, {"frequency_cm-1": 379, "symmetry": "Au", "allowed_in": "infrared", "gruneisen_parameter": -0.1, "slope_cm-1_per_GPa": -0.4, "kinetic_energy_and_motion": "O 95%"}, {"frequency_cm-1": 383, "symmetry": "Au", "allowed_in": "infrared", "gruneisen_parameter": 0.43, "slope_cm-1_per_GPa": 1.7, "kinetic_energy_and_motion": "O 94%"}, {"frequency_cm-1": 386, "symmetry": "Ag", "allowed_in": "Raman", "gruneisen_parameter": 0.58, "slope_cm-1_per_GPa": 2.3, "kinetic_energy_and_motion": "O 92%"}, {"frequency_cm-1": 397, "symmetry": "Ag", "allowed_in": "Raman", "gruneisen_parameter": 0.43, "slope_cm-1_per_GPa": 1.8, "kinetic_energy_and_motion": "O 97%"}, {"frequency_cm-1": 402, "symmetry": "Au", "allowed_in": "infrared", "gruneisen_parameter": 0.5, "slope_cm-1_per_GPa": 2.0, "kinetic_energy_and_motion": "O 91%"}, {"frequency_cm-1": 412, "symmetry": "Ag", "allowed_in": "Raman", "gruneisen_parameter": 0.25, "slope_cm-1_per_GPa": 1.1, "kinetic_energy_and_motion": "O 94%"}, {"frequency_cm-1": 421, "symmetry": "Au", "allowed_in": "infrared", "gruneisen_parameter": 0.79, "slope_cm-1_per_GPa": 3.4, "kinetic_energy_and_motion": "O 96%"}, {"frequency_cm-1": 428, "symmetry": "Ag", "allowed_in": "Raman", "gruneisen_parameter": 0.39, "slope_cm-1_per_GPa": 1.7, "kinetic_energy_and_motion": "O 96%"}, {"frequency_cm-1": 475, "symmetry": "Ag", "allowed_in": "Raman", "gruneisen_parameter": 0.56, "slope_cm-1_per_GPa": 2.7, "kinetic_energy_and_motion": "O 99%"}, {"frequency_cm-1": 477, "symmetry": "Au", "allowed_in": "infrared", "gruneisen_parameter": 0.67, "slope_cm-1_per_GPa": 3.3, "kinetic_energy_and_motion": "O 99%"}, {"frequency_cm-1": 481, "symmetry": "Ag", "allowed_in": "Raman", "gruneisen_parameter": 0.6, "slope_cm-1_per_GPa": 3.0, "kinetic_energy_and_motion": "O 99%"}, {"frequency_cm-1": 486, "symmetry": "Au", "allowed_in": "infrared", "gruneisen_parameter": 0.61, "slope_cm-1_per_GPa": 3.0, "kinetic_energy_and_motion": "O 98%"}, {"frequency_cm-1": 557, "symmetry": "Au", "allowed_in": "infrared", "gruneisen_parameter": 0.77, "slope_cm-1_per_GPa": 4.4, "kinetic_energy_and_motion": "O 96%; stretches W–O"}, {"frequency_cm-1": 573, "symmetry": "Au", "allowed_in": "infrared", "gruneisen_parameter": 0.87, "slope_cm-1_per_GPa": 5.1, "kinetic_energy_and_motion": "O 96%; stretches W–O"}, {"frequency_cm-1": 578, "symmetry": "Ag", "allowed_in": "Raman", "gruneisen_parameter": 0.61, "slope_cm-1_per_GPa": 3.6, "kinetic_energy_and_motion": "O 93%; stretches W–O"}, {"frequency_cm-1": 614, "symmetry": "Ag", "allowed_in": "Raman", "gruneisen_parameter": 0.92, "slope_cm-1_per_GPa": 5.8, "kinetic_energy_and_motion": "O 94%; stretches W–O"}, {"frequency_cm-1": 646, "symmetry": "Ag", "allowed_in": "Raman", "gruneisen_parameter": 0.98, "slope_cm-1_per_GPa": 6.5, "kinetic_energy_and_motion": "O 99%; stretches W–O"}, {"frequency_cm-1": 670, "symmetry": "Au", "allowed_in": "infrared", "gruneisen_parameter": 0.92, "slope_cm-1_per_GPa": 6.3, "kinetic_energy_and_motion": "O 98%; stretches W–O"}, {"frequency_cm-1": 729, "symmetry": "Ag", "allowed_in": "Raman", "gruneisen_parameter": 0.75, "slope_cm-1_per_GPa": 5.6, "kinetic_energy_and_motion": "O 92%; stretches W–O"}, {"frequency_cm-1": 731, "symmetry": "Au", "allowed_in": "infrared", "gruneisen_parameter": 0.84, "slope_cm-1_per_GPa": 6.3, "kinetic_energy_and_motion": "O 92%; stretches W–O"}, {"frequency_cm-1": 738, "symmetry": "Ag", "allowed_in": "Raman", "gruneisen_parameter": -0.2, "slope_cm-1_per_GPa": -1.5, "kinetic_energy_and_motion": "O 92%; stretches W–O"}, {"frequency_cm-1": 759, "symmetry": "Ag", "allowed_in": "Raman", "gruneisen_parameter": 0.47, "slope_cm-1_per_GPa": 3.6, "kinetic_energy_and_motion": "O 89%; stretches W–O"}, {"frequency_cm-1": 759, "symmetry": "Au", "allowed_in": "infrared", "gruneisen_parameter": -0.02, "slope_cm-1_per_GPa": -0.1, "kinetic_energy_and_motion": "O 91%; stretches W–O"}, {"frequency_cm-1": 769, "symmetry": "Au", "allowed_in": "infrared", "gruneisen_parameter": 0.09, "slope_cm-1_per_GPa": 0.7, "kinetic_energy_and_motion": "O 92%; stretches W–O"}, {"frequency_cm-1": 797, "symmetry": "Ag", "allowed_in": "Raman", "gruneisen_parameter": 0.31, "slope_cm-1_per_GPa": 2.5, "kinetic_energy_and_motion": "O 91%; stretches W–O"}, {"frequency_cm-1": 829, "symmetry": "Au", "allowed_in": "infrared", "gruneisen_parameter": 0.53, "slope_cm-1_per_GPa": 4.5, "kinetic_energy_and_motion": "O 92%; stretches W–O"}, {"frequency_cm-1": 884, "symmetry": "Au", "allowed_in": "infrared", "gruneisen_parameter": 0.51, "slope_cm-1_per_GPa": 4.6, "kinetic_energy_and_motion": "O 100%; stretches W–O"}, {"frequency_cm-1": 885, "symmetry": "Ag", "allowed_in": "Raman", "gruneisen_parameter": 0.47, "slope_cm-1_per_GPa": 4.2, "kinetic_energy_and_motion": "O 99%; stretches W–O"}, {"frequency_cm-1": 906, "symmetry": "Au", "allowed_in": "infrared", "gruneisen_parameter": 0.32, "slope_cm-1_per_GPa": 3.0, "kinetic_energy_and_motion": "O 98%; stretches W–O"}, {"frequency_cm-1": 915, "symmetry": "Ag", "allowed_in": "Raman", "gruneisen_parameter": 0.4, "slope_cm-1_per_GPa": 3.7, "kinetic_energy_and_motion": "O 98%; stretches W–O"}], "bulk_modulus_GPa": 97, "percent_change_of_axes_for_1_percent_of_volume": {"a": 0.17, "b": 0.54, "c": 0.25}}, "ground_state": {"method": "r²SCAN", "program": "dft", "energy_above_hull_meV_per_atom": 0, "magnetic_order": "none"}, "notes_on_the_results": {"notes": ["The lines at 64, 72, 79, 88, 113, 162 and 201 cm⁻¹ move too unevenly on the two sides to have a single slope. Squeezing and stretching give Grüneisen parameters of −0.24 and −3.28 at 64 cm⁻¹; 6.55 and 0.67 at 72 cm⁻¹; −0.19 and −2.33 at 79 cm⁻¹; 4.45 and 1.04 at 88 cm⁻¹; 1.24 and −0.85 at 113 cm⁻¹; 0.78 and −0.42 at 162 cm⁻¹; 2.64 and 1.56 at 201 cm⁻¹. Any other figure for such a line is the mean of the two sides', and counts as no value.", "A separate calculation of its harmonic spectrum, by frozen waves, found no imaginary mode at its own wavevectors."]}, "run_times": {"this_property": ["r²SCAN relaxation in a fixed cell, 11 runs (26 atoms, 120 k-points): from 37 s (3 steps) to 73 s (6 steps) on 16 vCPUs, summing to 11 min.", "r²SCAN DFPT Γ-point phonons with their ground state, 3 runs (26 atoms, 36 k-points): 70 to 79 s each on 16 vCPUs (AMD EPYC), summing to 3.8 min.", "Together these used 3.9 vCPU-hours."]}}